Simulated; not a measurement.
{"formula": "K2Rh2SnO6", "space_group": "C2/m", "property": "orbital make-up of the electronic states", "method": {"name": "r²SCAN, with Löwdin's projections of the states", "program": "our DFT code", "known_error": "In our tests on 61 crystals, our DFT code and VASP agreed within 0.05 eV on a centre and 1 point on a share nine times in ten, but another choice of orbitals often changes a share by 10 to 60% of itself, and typically moves a centre by 0.1 eV, or by 0.3 for an early metal's d and 0.7 for a metal's p."}, "notes": ["Our DFT code projects the states on free atoms' orbitals, made orthogonal by Löwdin's method, and our own script averages over energy, so counts and shares are approximate.", "A shell's centre is the mean energy of the middle 80% of its filled states, over all its element's atoms, and its marks are the means around their 10% and 90% points. Its count includes its share of the bonds, so a formally empty shell has one too.", "What a shell has below the lowest energy that is counted, as in the 2s bands of N, O and F, is left out, so its count can be short.", "Energies are from the valence-band top, and states are counted down to −12 eV, or −17 for K 3p and Sn 5s. A shell may have gaps between its marks, so its centre is a mean and needn't be a level. Weight in a distant band can pull a mark far out, and the centre too.", "The shares of the highest filled and the lowest empty state are means over any states that are degenerate with them. Those within 0.3 eV can differ, since a flatter band nearby can outweigh that state.", "The rest of the states lies in shells that aren't named, such as most elements' outer s, or in no orbital, as between the atoms. Most metals' empty p shells aren't projected on, so their neighbours' counts and shares take in part of that weight.", "These states are calculated without spin–orbit coupling, which would split Sn 5p.", "The remaining notes are on the crystal's structure and ground state.", "In our tests on compounds of Rh, Ir, Pd, Pt or Au with oxygen or a halogen, the gap in r²SCAN was typically 30 to 50% narrower than HSE06's, which may itself be too wide."], "structure": {"cell": {"a": 5.402, "b": 9.442, "c": 6.389, "beta": 108.06}, "sites": [["K", "4g", 0, 0.1711, 0], ["Rh", "4h", 0, 0.3336, 0.5], ["Sn", "2c", 0, 0, 0.5], ["O", "4i", 0.275, 0, 0.3301], ["O", "8j", 0.2285, 0.169, 0.6689]], "relaxed_in": "r²SCAN", "starting_structure": "a calculated one from the Alexandria database"}, "values": {"filled_shells": {"K 3p": {"electrons_per_atom": 5.9, "centre_eV": -13.43, "lower_mark_eV": -13.9, "upper_mark_eV": -13.1}, "Rh 4d": {"electrons_per_atom": 7.3, "centre_eV": -1.91, "lower_mark_eV": -5.6, "upper_mark_eV": -0.1}, "Sn 5s": {"electrons_per_atom": 0.7, "centre_eV": -6.64, "lower_mark_eV": -7.7, "upper_mark_eV": -0.9}, "Sn 5p": {"electrons_per_atom": 0.8, "centre_eV": -5.2, "lower_mark_eV": -6.1, "upper_mark_eV": -2.2}, "O 2p": {"electrons_per_atom": 5.0, "centre_eV": -3.79, "lower_mark_eV": -5.9, "upper_mark_eV": -1.4}}, "shares_within_0.3_eV_of_the_valence_band_top_percent": {"Rh 4d": 72, "O 2p": 25, "Sn 5p": 1, "the rest": 2}, "shares_within_0.3_eV_of_the_conduction_band_bottom_percent": {"Rh 4d": 58, "O 2p": 21, "Sn 5p": 7, "the rest": 14}, "shares_of_the_highest_filled_state_percent": {"Rh 4d": 74, "O 2p": 23, "Sn 5p": 1, "the rest": 1}, "shares_of_the_lowest_empty_state_percent": {"Rh 4d": 59, "O 2p": 19, "Sn 5p": 7, "the rest": 16}}, "ground_state": {"method": "r²SCAN", "program": "our DFT code", "energy_above_hull_meV_per_atom": 0, "magnetic_order": "none"}, "notes_on_the_results": {"notes": ["The highest energy at which K 3p holds most of the states is −13.00 eV, and the next band begins 5.25 eV above that."]}, "run_times": {"this_property": ["Our DFT code, r²SCAN single point with density of states (11 atoms, 144 k-points, 1,296-point k-mesh for the density of states): 19 s on 16 vCPUs (AMD EPYC)."]}}